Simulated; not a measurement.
{"formula": "Nb2O5", "space_group": "C2/m", "property": "refractive index and optical absorption", "method": {"name": "r²SCAN by independent particles, moved to HSE06's gap, without excitons, local fields, phonons or spin–orbit coupling", "program": "dft", "known_error": "In our tests on 54 crystals with direct gaps over 1.2 eV, it missed the refractive index measured below the gap by 3% on average, while Abbe numbers were about a quarter too high, and absorption near the edge was often only half the measured."}, "notes": ["The onsets share the error of HSE06's gap. In our tests on 25 oxides of early transition metals to which it gave 2 to 4 eV, HSE06 missed the measured gap, mostly an edge of absorption, by 0.4 eV on average, and was usually too wide.", "Coordinates of k are in the reciprocal axes of the conventional cell.", "The remaining notes are on the crystal's structure and ground state.", "The gap in r²SCAN is typically 20 to 30% too narrow, by our tests."], "caution": "The crystal's structure or ground state is in some doubt; see the notes after the results.", "structure": {"cell": {"a": 12.895, "b": 3.824, "c": 3.983, "beta": 90.7}, "sites": [["Nb", "4i", 0.1464, 0, 0.0665], ["O", "2a", 0, 0, 0], ["O", "4i", 0.1488, 0, 0.5121], ["O", "4i", 0.3152, 0, 0.996]], "relaxed_in": "r²SCAN", "starting_structure": "a calculated one from the Materials Project"}, "values": {"refractive_index_at_long_wavelengths": 2.12, "electronic_permittivity": 4.49, "refractive_index_at_589_nm": 2.18, "refractive_index_at_589_nm_by_polarisation": {"along b": 2.11, "at 11° from a": 2.12, "at 12° from c": 2.31}, "birefringence_at_long_wavelengths": 0.184, "birefringence_at_589_nm": 0.202, "abbe_number": 25, "onset_of_direct_absorption_at_1_per_μm_eV": 4.62, "onset_above_band_gap_eV": 0.89, "onset_of_direct_absorption_at_10_per_μm_eV": 5.08, "direct_absorption_at_589_nm_per_μm": 0, "efficiency_of_an_ideal_solar_cell_0.5_μm_thick_by_direct_absorption_percent": 0.0}, "measured": ["Measured on Nb2O5 (B, C2/c): refractive index 2.64 (at 632.8 nm)."], "ground_state": {"method": "r²SCAN", "program": "dft", "energy_above_hull_meV_per_atom": 8, "magnetic_order": "none"}, "notes_on_the_results": {"notes": ["Every transition is moved up by 1.08 eV, which makes the least direct gap 4.44 eV, as in HSE06. The band gap in HSE06 is 3.73 eV, and without phonons nothing is absorbed between the two.", "The transition across r²SCAN's least direct gap, at the zone-boundary point k = (0.5, 0.5, −0.5), is weak: its Kane energy 2|p|²/m is 0.03 eV, as a mean over polarisations. The first transition at that point whose mean Kane energy is 1 eV or more lies 1.57 eV higher.", "Some polarisation reaches 1 per μm at 4.58 eV, and at 4.85 eV all of them do, a spread of 0.27 eV.", "Up to 11 eV, the mean ε₂, smoothed, has peaks of 7.9 at 6.0 eV, 7.5 at 7.2 eV and 5.8 at 9.8 eV.", "The remaining notes are on the crystal's structure and ground state.", "The crystal lies 8 meV per atom above another structure of this formula, a measured one (COD 1528678) in space group C2/c."]}, "run_times": {"this_property": ["HSE06 single point with band energies (7 atoms, 100 k-points, bands at 2 k-points): 15 s on 16 vCPUs (AMD EPYC).", "r²SCAN single point with independent-particle optics, 2 runs (7 atoms, 196 k-points): 10 s (1 k-point for the optics, 22 empty bands) and 6.2 min (32 empty bands) on 4 vCPUs.", "Together these used 30 vCPU-minutes."]}}